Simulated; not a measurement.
{"formula": "La6P2SeS3", "space_group": "C2/m", "property": "plasma frequency and Fermi velocity", "method": {"name": "r²SCAN+rVV10", "program": "The DFT code and BoltzTraP2 26.3.1", "known_error": "In our tests on 28 metals, its plasma frequencies missed the measured ones by 13% in the median and were mostly too high, most of all in the magnets Fe and FeSn, at 1.7 and 2.6 times the measured."}, "notes": ["The sums over the Fermi surface are at 300 K, without spin–orbit coupling. The plasma frequency is Drude's, unscreened. All electrons are taken to have one mean free path λ, which isn't calculated. Correlations that make electrons heavier are left out."], "caution": "Some of these results are doubtful; see the notes after them.", "values": {"plasma_frequency_eV": 3.96, "rms_fermi_velocity_1e5_m_per_s": 6.2, "resistivity_times_mean_free_path_1e-16_ohm_m2": 20.4, "lowest_plasma_frequency_eV": 3.61, "highest_plasma_frequency_eV": 4.26, "resistivity_times_mean_free_path_along_best_axis_1e-16_ohm_m2": 18.3, "resistivity_times_mean_free_path_along_worst_axis_1e-16_ohm_m2": 23.1}, "structure": {"cell": {"a": 18.357, "b": 4.218, "c": 8.435, "beta": 103.02}, "sites": [["La", "4i", 0.1685, 0, 0.5807], ["La", "4i", 0.1705, 0, 0.0901], ["La", "4i", 0.498, 0, 0.74], ["P", "4i", 0.334, 0, 0.6679], ["Se", "2a", 0, 0, 0], ["S", "2c", 0, 0, 0.5], ["S", "4i", 0.3351, 0, 0.1661]], "relaxed_in": "r²SCAN+rVV10", "starting_structure": "a calculated one from the Alexandria database"}, "ground_state": {"method": "r²SCAN+rVV10", "program": "dft", "energy_above_hull_meV_per_atom": 8, "magnetic_order": "none"}, "notes_on_the_results": {"notes": ["The plasma frequency is 4.26 eV along b, 3.97 at 23° from c and 3.61 at 10° from [101], with a root mean square of 3.96. On their own k-mesh, these sums have 0.41 states per eV and atom at the Fermi level.", "The resistivity times λ is 18.3 × 10⁻¹⁶ Ω m² along b, 20.3 at 26° from c and 23.1 at 13° from [101], with a harmonic mean of 20.4.", "A check of the slopes at some points suggests that the interpolation makes the plasma frequency about 4% too low."]}, "run_times": {"this_property": ["r²SCAN+rVV10 single point with band energies, 20 runs (12 atoms, 160 k-points): from 18 s (bands at 80 k-points) to 1.7 min (bands at 1,522 k-points) on 16 vCPUs (AMD EPYC), summing to 20 min.", "BoltzTraP2, band interpolation and Boltzmann transport, 4 runs (12 atoms, 6 bands): from 4 s (80 irreducible k-points) to 12 s (1,453 irreducible k-points) on 4 vCPUs (Intel Xeon), summing to 25 s.", "BoltzTraP2, band interpolation and Boltzmann transport, 2 runs (12 atoms, 6 bands): 61 s (4,483 irreducible k-points) and 7.2 min (12,178 irreducible k-points) on 32 vCPUs (AMD EPYC).", "Together these used 9.6 vCPU-hours."]}}